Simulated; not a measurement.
{"formula": "CePdSn", "space_group": "Pnma", "property": "magnetic ground state among collinear orders", "method": {"name": "r²SCAN", "program": "dft", "known_error": "On compounds of Ce, Yb and the actinides in our tests, it told rightly whether a magnet has a net moment or is an antiferromagnet in 29 of 41, and gave moments to 30 of 43 that have no magnetic order."}, "notes": ["The moments are spins alone, and a site's is that within a sphere whose radius is about 0.4 of its atom's shortest bond.", "The values with spin–orbit coupling rest on a further run, with no atom moved and the spins started along c. All the others leave it out. A small change in Ce's spin doesn't show that the coupling matters little.", "r²SCAN leaves the 4f electron of trivalent Ce at the Fermi level, which can make an insulator a metal. A partly filled 4f shell has several states in r²SCAN, and a calculation can end in one that is up to 0.1 eV per atom above the lowest.", "r²SCAN can give a metal moments that are too large, or that the real one lacks, and can choose the wrong order.", "The moment on Ce is the spin alone, without the orbital moment, which opposes the spin and is usually larger."], "caution": "Some of these results are doubtful; see the notes after them.", "values": {"magnetic_order": "antiferromagnetic", "kind_of_order_is_decided_in_this_method": true, "net_moment_μB_per_formula_unit": 0.0, "site_moments_μB": {"Ce": [0.97, -0.97]}, "with_spin_orbit": {"sizes_of_spin_moments_μB": {"Ce": 0.95}}, "without_it_on_the_same_k_points": {"sizes_of_spin_moments_μB": {"Ce": 0.97}}, "list_of_orders": [{"order": "the ground state's order (spins opposed in none of the Ce–Ce pairs at 3.85 Å and half at 4.03 Å)", "energy_meV_per_magnetic_atom": -5.8}, {"order": "spins opposed in half of the Ce–Ce pairs at 3.85 Å and half at 4.03 Å", "energy_meV_per_magnetic_atom": -2.9}, {"order": "spins opposed in half of the Ce–Ce pairs at 3.85 Å and none at 4.03 Å", "energy_meV_per_magnetic_atom": -1.8}, {"order": "spins opposed in none of the Ce–Ce pairs at 3.85 Å and all at 4.03 Å", "energy_meV_per_magnetic_atom": -0.4}, {"order": "spins opposed in all of the Ce–Ce pairs at 3.85 Å and half at 4.03 Å", "energy_meV_per_magnetic_atom": -0.3}, {"order": "parallel spins", "energy_meV_per_magnetic_atom": 0}]}, "structure": {"cell": {"a": 7.559, "b": 4.736, "c": 7.964}, "sites": [["Ce", "4c", -0.0135, 0.25, 0.204], ["Pd", "4c", 0.2037, 0.25, 0.5831], ["Sn", "4c", 0.3129, 0.25, 0.9123]], "relaxed_in": "r²SCAN", "starting_structure": "a measured one from the Crystallography Open Database"}, "measured": ["The measured magnetic order is antiferromagnetic, in a spiral pattern, by neutron diffraction, at low temperature (quoted by Pankratova et al., arXiv:2106.11697, 2021).", "A real order can be non-collinear, or repeat over a longer distance than any of the few arrangements that are calculated."], "ground_state": {"method": "r²SCAN", "program": "dft", "energy_above_hull_meV_per_atom": 0}, "notes_on_the_results": {"notes": ["By their coarse meshes of k-points, the list's energies can be several meV off.", "Spins are parallel out to 3.85 Å, and opposed in half of the Ce–Ce pairs at 4.03 Å and in all at 4.74 Å. The spins form (010) layers 2.4 Å apart, two up and two down.", "This is the lowest state found from 11 collinear starts. The list's distances and energies, per Ce, are from rougher runs with fewer k-points, on the structure relaxed from parallel spins. With the full k-points, and relaxed only where that promised a gain, this state lies 5.0 meV per Ce below parallel spins. Relaxing this order promised next to no gain, so its structure is the one to which the parallel start relaxed. The list leaves out further states, from −0.4 up."]}}